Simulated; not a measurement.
{"series": "On the fivefold site of the (01-12) face of a trifluoride of corner-sharing octahedra, SiCl(CH₃)₃ hands one Cl to a metal atom, and leaves with one of the surface's halogen atoms", "what_changes": "the compound", "about": "These values are gathered from the members' own records, and the series may have further members that aren't given here. A pair of members is compared in the methods that have both. The methods disagree on it if two put it in opposite orders, each by more than any stated margin, and it's otherwise too close to tell if one is within that margin. Signs are counted likewise. A percentage is null where the mean size is within the margin. Agreement between methods doesn't show that they're right.", "quantities": [{"quantity": "the barrier from the lowest earlier minimum on the surface to the saddle, in eV", "methods_and_checks": ["A model of a step in thermal atomic layer etching. Materials and reagents are varied systematically, so this pair needn't be a known or workable etch. A star marks what is bound to the surface. Each gas is the one written molecule, though some would condense or form dimers, as those of Al and Ga do strongly. Plane-wave PAW DFT on slabs in the DFT code, with no zero-point terms. A learned potential proposed the structures, r²SCAN+rVV10 converged them, and any other method is a single point on those. This sort missed our check against the temperatures at which chlorosilanes begin to exchange Cl for F on fluoride powders, which tests only an order. Over 14 cases, the path's highest point over the free reagent in r²SCAN+rVV10 put 16 of 22 like pairs (73%) in the measured order, where the mark was 75% and chance gives 50%. No other reagent or sort of surface was tested. Si(CH₃)₄, which doesn't react, lay above SiCl₄ on 5 of the 5 fluorides that have both values, where the mark was 5 of 6. No single step's measured barrier was found. RPBE has no dispersion term, so can put a state that dispersion binds, as it does a large adsorbed molecule, far too high. The methods' agreement is therefore also counted without it. A search with twice the effort and another seed led DFT to a highest saddle or a product over 0.1 eV lower in 8 of 28 repeated cases (by up to 1.19 eV), and to another sort of outcome in 3. On bare oxides alone, it found a lower one in 4 of 7. "], "members": [{"member": "AlF₃", "note": "F* + SiCl(CH₃)₃ → Cl* + SiF(CH₃)₃. Si goes to a terminal F that isn't bonded to that Al atom. In r²SCAN+rVV10 this path's own products lie 0.5 eV above the saddle. Once the gas had left, the ligand moved to another atom.", "r²SCAN+rVV10": 0.61, "HSE06-D3(BJ)": 0.67, "rev-vdW-DF2": 0.62, "RPBE": 0.82, "ωB97M-V": 0.59}, {"member": "GaF₃", "note": "F* + SiCl(CH₃)₃ → Cl* + SiF(CH₃)₃. Si goes to a terminal F that isn't bonded to that Ga atom. Once the gas had left, the ligand moved to another atom. Its own record lists a doubt.", "r²SCAN+rVV10": 0.6, "HSE06-D3(BJ)": 0.62, "rev-vdW-DF2": 0.58, "RPBE": 0.66, "ωB97M-V": 0.56}], "agreement": {"margin": 0.03, "all methods but RPBE": {"on_each_member's_sign": {"agree": 2, "disagree": 0}, "on_each_pair's_order": {"agree": 0, "disagree": 0, "too_close_to_tell": 1}}, "all methods": {"on_each_member's_sign": {"agree": 2, "disagree": 0}, "on_each_pair's_order": {"agree": 0, "disagree": 0, "too_close_to_tell": 1}}, "HSE06-D3(BJ) against r²SCAN+rVV10": {"on_each_member's_sign": {"agree": 2, "disagree": 0}, "on_each_pair's_order": {"agree": 0, "disagree": 0, "too_close_to_tell": 1}, "mean_difference": 0.04, "mean_absolute_difference_as_percent_of_the_mean_size": 6.6, "mean_absolute_difference_in_changes_between_members_as_percent_of_their_mean_size": null}, "rev-vdW-DF2 against r²SCAN+rVV10": {"on_each_member's_sign": {"agree": 2, "disagree": 0}, "on_each_pair's_order": {"agree": 0, "disagree": 0, "too_close_to_tell": 1}, "mean_difference": -0.005, "mean_absolute_difference_as_percent_of_the_mean_size": 2.5, "mean_absolute_difference_in_changes_between_members_as_percent_of_their_mean_size": null}, "ωB97M-V against r²SCAN+rVV10": {"on_each_member's_sign": {"agree": 2, "disagree": 0}, "on_each_pair's_order": {"agree": 0, "disagree": 0, "too_close_to_tell": 1}, "mean_difference": -0.03, "mean_absolute_difference_as_percent_of_the_mean_size": 5.0, "mean_absolute_difference_in_changes_between_members_as_percent_of_their_mean_size": null}, "RPBE against r²SCAN+rVV10": {"on_each_member's_sign": {"agree": 2, "disagree": 0}, "on_each_pair's_order": {"agree": 0, "disagree": 0, "too_close_to_tell": 1}, "mean_difference": 0.135, "mean_absolute_difference_as_percent_of_the_mean_size": 22.3, "mean_absolute_difference_in_changes_between_members_as_percent_of_their_mean_size": null}}}, {"quantity": "the largest rise on the whole way from the reactants to the products, any desorption included, in eV", "methods_and_checks": ["A model of a step in thermal atomic layer etching. Materials and reagents are varied systematically, so this pair needn't be a known or workable etch. A star marks what is bound to the surface. Each gas is the one written molecule, though some would condense or form dimers, as those of Al and Ga do strongly. Plane-wave PAW DFT on slabs in the DFT code, with no zero-point terms. A learned potential proposed the structures, r²SCAN+rVV10 converged them, and any other method is a single point on those. This sort missed our check against the temperatures at which chlorosilanes begin to exchange Cl for F on fluoride powders, which tests only an order. Over 14 cases, the path's highest point over the free reagent in r²SCAN+rVV10 put 16 of 22 like pairs (73%) in the measured order, where the mark was 75% and chance gives 50%. No other reagent or sort of surface was tested. Si(CH₃)₄, which doesn't react, lay above SiCl₄ on 5 of the 5 fluorides that have both values, where the mark was 5 of 6. No single step's measured barrier was found. RPBE has no dispersion term, so can put a state that dispersion binds, as it does a large adsorbed molecule, far too high. The methods' agreement is therefore also counted without it. A search with twice the effort and another seed led DFT to a highest saddle or a product over 0.1 eV lower in 8 of 28 repeated cases (by up to 1.19 eV), and to another sort of outcome in 3. On bare oxides alone, it found a lower one in 4 of 7. "], "members": [{"member": "AlF₃", "note": "F* + SiCl(CH₃)₃ → Cl* + SiF(CH₃)₃. Si goes to a terminal F that isn't bonded to that Al atom. In r²SCAN+rVV10 this path's own products lie 0.5 eV above the saddle. Once the gas had left, the ligand moved to another atom. In r²SCAN+rVV10 it is the leaving molecule's desorption (with any later settling of the surface), after the exchange, from the most strongly bound state that a separate search found, into which no path was calculated. Along the path alone it's 1.16 eV.", "r²SCAN+rVV10": 1.83, "HSE06-D3(BJ)": 1.73, "rev-vdW-DF2": 1.6, "RPBE": 0.82, "ωB97M-V": 1.81}, {"member": "GaF₃", "note": "F* + SiCl(CH₃)₃ → Cl* + SiF(CH₃)₃. Si goes to a terminal F that isn't bonded to that Ga atom. Once the gas had left, the ligand moved to another atom. In r²SCAN+rVV10 it is the leaving molecule's desorption (with any later settling of the surface), after the exchange, from the most strongly bound state that a separate search found, into which no path was calculated. Along the path alone it's 0.95 eV. Its own record lists a doubt.", "r²SCAN+rVV10": 1.59, "HSE06-D3(BJ)": 1.45, "rev-vdW-DF2": 1.31, "RPBE": 0.66, "ωB97M-V": 1.56}], "agreement": {"margin": 0.03, "all methods but RPBE": {"on_each_member's_sign": {"agree": 2, "disagree": 0}, "on_each_pair's_order": {"agree": 1, "disagree": 0}}, "all methods": {"on_each_member's_sign": {"agree": 2, "disagree": 0}, "on_each_pair's_order": {"agree": 1, "disagree": 0}}, "HSE06-D3(BJ) against r²SCAN+rVV10": {"on_each_member's_sign": {"agree": 2, "disagree": 0}, "on_each_pair's_order": {"agree": 1, "disagree": 0}, "mean_difference": -0.12, "mean_absolute_difference_as_percent_of_the_mean_size": 7.0, "mean_absolute_difference_in_changes_between_members_as_percent_of_their_mean_size": 16.7}, "rev-vdW-DF2 against r²SCAN+rVV10": {"on_each_member's_sign": {"agree": 2, "disagree": 0}, "on_each_pair's_order": {"agree": 1, "disagree": 0}, "mean_difference": -0.255, "mean_absolute_difference_as_percent_of_the_mean_size": 14.9, "mean_absolute_difference_in_changes_between_members_as_percent_of_their_mean_size": 20.8}, "ωB97M-V against r²SCAN+rVV10": {"on_each_member's_sign": {"agree": 2, "disagree": 0}, "on_each_pair's_order": {"agree": 1, "disagree": 0}, "mean_difference": -0.025, "mean_absolute_difference_as_percent_of_the_mean_size": 1.5, "mean_absolute_difference_in_changes_between_members_as_percent_of_their_mean_size": 4.2}, "RPBE against r²SCAN+rVV10": {"on_each_member's_sign": {"agree": 2, "disagree": 0}, "on_each_pair's_order": {"agree": 1, "disagree": 0}, "mean_difference": -0.97, "mean_absolute_difference_as_percent_of_the_mean_size": 56.7, "mean_absolute_difference_in_changes_between_members_as_percent_of_their_mean_size": 33.3}}}, {"quantity": "the saddle's energy from the gas, in eV", "methods_and_checks": ["A model of a step in thermal atomic layer etching. Materials and reagents are varied systematically, so this pair needn't be a known or workable etch. A star marks what is bound to the surface. Each gas is the one written molecule, though some would condense or form dimers, as those of Al and Ga do strongly. Plane-wave PAW DFT on slabs in the DFT code, with no zero-point terms. A learned potential proposed the structures, r²SCAN+rVV10 converged them, and any other method is a single point on those. This sort missed our check against the temperatures at which chlorosilanes begin to exchange Cl for F on fluoride powders, which tests only an order. Over 14 cases, the path's highest point over the free reagent in r²SCAN+rVV10 put 16 of 22 like pairs (73%) in the measured order, where the mark was 75% and chance gives 50%. No other reagent or sort of surface was tested. Si(CH₃)₄, which doesn't react, lay above SiCl₄ on 5 of the 5 fluorides that have both values, where the mark was 5 of 6. No single step's measured barrier was found. RPBE has no dispersion term, so can put a state that dispersion binds, as it does a large adsorbed molecule, far too high. The methods' agreement is therefore also counted without it. A search with twice the effort and another seed led DFT to a highest saddle or a product over 0.1 eV lower in 8 of 28 repeated cases (by up to 1.19 eV), and to another sort of outcome in 3. On bare oxides alone, it found a lower one in 4 of 7. "], "members": [{"member": "AlF₃", "note": "F* + SiCl(CH₃)₃ → Cl* + SiF(CH₃)₃. Si goes to a terminal F that isn't bonded to that Al atom. In r²SCAN+rVV10 this path's own products lie 0.5 eV above the saddle. Once the gas had left, the ligand moved to another atom.", "r²SCAN+rVV10": -0.54, "HSE06-D3(BJ)": -0.43, "rev-vdW-DF2": -0.35, "RPBE": 0.78, "ωB97M-V": -0.55}, {"member": "GaF₃", "note": "F* + SiCl(CH₃)₃ → Cl* + SiF(CH₃)₃. Si goes to a terminal F that isn't bonded to that Ga atom. Once the gas had left, the ligand moved to another atom. Its own record lists a doubt.", "r²SCAN+rVV10": -0.66, "HSE06-D3(BJ)": -0.52, "rev-vdW-DF2": -0.47, "RPBE": 0.66, "ωB97M-V": -0.66}], "agreement": {"margin": 0.03, "all methods but RPBE": {"on_each_member's_sign": {"agree": 2, "disagree": 0}, "on_each_pair's_order": {"agree": 1, "disagree": 0}}, "all methods": {"on_each_member's_sign": {"agree": 0, "disagree": 2}, "on_each_pair's_order": {"agree": 1, "disagree": 0}}, "HSE06-D3(BJ) against r²SCAN+rVV10": {"on_each_member's_sign": {"agree": 2, "disagree": 0}, "on_each_pair's_order": {"agree": 1, "disagree": 0}, "mean_difference": 0.125, "mean_absolute_difference_as_percent_of_the_mean_size": 20.8, "mean_absolute_difference_in_changes_between_members_as_percent_of_their_mean_size": 25.0}, "rev-vdW-DF2 against r²SCAN+rVV10": {"on_each_member's_sign": {"agree": 2, "disagree": 0}, "on_each_pair's_order": {"agree": 1, "disagree": 0}, "mean_difference": 0.19, "mean_absolute_difference_as_percent_of_the_mean_size": 31.7, "mean_absolute_difference_in_changes_between_members_as_percent_of_their_mean_size": 0.0}, "ωB97M-V against r²SCAN+rVV10": {"on_each_member's_sign": {"agree": 2, "disagree": 0}, "on_each_pair's_order": {"agree": 1, "disagree": 0}, "mean_difference": -0.005, "mean_absolute_difference_as_percent_of_the_mean_size": 0.8, "mean_absolute_difference_in_changes_between_members_as_percent_of_their_mean_size": 8.3}, "RPBE against r²SCAN+rVV10": {"on_each_member's_sign": {"agree": 0, "disagree": 2}, "on_each_pair's_order": {"agree": 1, "disagree": 0}, "mean_difference": 1.32, "mean_absolute_difference_as_percent_of_the_mean_size": 220.0, "mean_absolute_difference_in_changes_between_members_as_percent_of_their_mean_size": 0.0}}}, {"quantity": "the adsorption energy, in eV", "methods_and_checks": ["A model of a step in thermal atomic layer etching. Materials and reagents are varied systematically, so this pair needn't be a known or workable etch. A star marks what is bound to the surface. Each gas is the one written molecule, though some would condense or form dimers, as those of Al and Ga do strongly. Plane-wave PAW DFT on slabs in the DFT code, with no zero-point terms. A learned potential proposed the structures, r²SCAN+rVV10 converged them, and any other method is a single point on those. This sort missed our check against the temperatures at which chlorosilanes begin to exchange Cl for F on fluoride powders, which tests only an order. Over 14 cases, the path's highest point over the free reagent in r²SCAN+rVV10 put 16 of 22 like pairs (73%) in the measured order, where the mark was 75% and chance gives 50%. No other reagent or sort of surface was tested. Si(CH₃)₄, which doesn't react, lay above SiCl₄ on 5 of the 5 fluorides that have both values, where the mark was 5 of 6. No single step's measured barrier was found. RPBE has no dispersion term, so can put a state that dispersion binds, as it does a large adsorbed molecule, far too high. The methods' agreement is therefore also counted without it. A search with twice the effort and another seed led DFT to a highest saddle or a product over 0.1 eV lower in 8 of 28 repeated cases (by up to 1.19 eV), and to another sort of outcome in 3. On bare oxides alone, it found a lower one in 4 of 7. "], "members": [{"member": "AlF₃", "note": "F* + SiCl(CH₃)₃ → Cl* + SiF(CH₃)₃. Once the gas had left, the ligand moved to another atom.", "r²SCAN+rVV10": -1.15, "HSE06-D3(BJ)": -1.09, "rev-vdW-DF2": -0.98, "RPBE": -0.04, "ωB97M-V": -1.13}, {"member": "GaF₃", "note": "F* + SiCl(CH₃)₃ → Cl* + SiF(CH₃)₃. Once the gas had left, the ligand moved to another atom. Its own record lists a doubt.", "r²SCAN+rVV10": -1.27, "HSE06-D3(BJ)": -1.13, "rev-vdW-DF2": -1.05, "RPBE": 0.0, "ωB97M-V": -1.22}], "agreement": {"margin": 0.03, "all methods but RPBE": {"on_each_member's_sign": {"agree": 2, "disagree": 0}, "on_each_pair's_order": {"agree": 1, "disagree": 0}}, "all methods": {"on_each_member's_sign": {"agree": 1, "disagree": 0, "too_close_to_tell": 1}, "on_each_pair's_order": {"agree": 0, "disagree": 1}}, "HSE06-D3(BJ) against r²SCAN+rVV10": {"on_each_member's_sign": {"agree": 2, "disagree": 0}, "on_each_pair's_order": {"agree": 1, "disagree": 0}, "mean_difference": 0.1, "mean_absolute_difference_as_percent_of_the_mean_size": 8.3, "mean_absolute_difference_in_changes_between_members_as_percent_of_their_mean_size": 66.7}, "rev-vdW-DF2 against r²SCAN+rVV10": {"on_each_member's_sign": {"agree": 2, "disagree": 0}, "on_each_pair's_order": {"agree": 1, "disagree": 0}, "mean_difference": 0.195, "mean_absolute_difference_as_percent_of_the_mean_size": 16.1, "mean_absolute_difference_in_changes_between_members_as_percent_of_their_mean_size": 41.7}, "ωB97M-V against r²SCAN+rVV10": {"on_each_member's_sign": {"agree": 2, "disagree": 0}, "on_each_pair's_order": {"agree": 1, "disagree": 0}, "mean_difference": 0.035, "mean_absolute_difference_as_percent_of_the_mean_size": 2.9, "mean_absolute_difference_in_changes_between_members_as_percent_of_their_mean_size": 25.0}, "RPBE against r²SCAN+rVV10": {"on_each_member's_sign": {"agree": 1, "disagree": 0, "too_close_to_tell": 1}, "on_each_pair's_order": {"agree": 0, "disagree": 1}, "mean_difference": 1.19, "mean_absolute_difference_as_percent_of_the_mean_size": 98.3, "mean_absolute_difference_in_changes_between_members_as_percent_of_their_mean_size": 133.3}}}, {"quantity": "the reaction energy, in eV", "methods_and_checks": ["A model of a step in thermal atomic layer etching. Materials and reagents are varied systematically, so this pair needn't be a known or workable etch. A star marks what is bound to the surface. Each gas is the one written molecule, though some would condense or form dimers, as those of Al and Ga do strongly. Plane-wave PAW DFT on slabs in the DFT code, with no zero-point terms. A learned potential proposed the structures, r²SCAN+rVV10 converged them, and any other method is a single point on those. This sort missed our check against the temperatures at which chlorosilanes begin to exchange Cl for F on fluoride powders, which tests only an order. Over 14 cases, the path's highest point over the free reagent in r²SCAN+rVV10 put 16 of 22 like pairs (73%) in the measured order, where the mark was 75% and chance gives 50%. No other reagent or sort of surface was tested. Si(CH₃)₄, which doesn't react, lay above SiCl₄ on 5 of the 5 fluorides that have both values, where the mark was 5 of 6. No single step's measured barrier was found. RPBE has no dispersion term, so can put a state that dispersion binds, as it does a large adsorbed molecule, far too high. The methods' agreement is therefore also counted without it. A search with twice the effort and another seed led DFT to a highest saddle or a product over 0.1 eV lower in 8 of 28 repeated cases (by up to 1.19 eV), and to another sort of outcome in 3. On bare oxides alone, it found a lower one in 4 of 7. "], "members": [{"member": "AlF₃", "note": "F* + SiCl(CH₃)₃ → Cl* + SiF(CH₃)₃. Once the gas had left, the ligand moved to another atom. A first search with the ligand held on the reacting atom put it 0.7 eV higher in r²SCAN+rVV10.", "r²SCAN+rVV10": -0.05, "HSE06-D3(BJ)": -0.05, "rev-vdW-DF2": -0.01, "RPBE": 0.07, "ωB97M-V": -0.07}, {"member": "GaF₃", "note": "F* + SiCl(CH₃)₃ → Cl* + SiF(CH₃)₃. Once the gas had left, the ligand moved to another atom. A first search with the ligand held on the reacting atom put it 0.2 eV higher in r²SCAN+rVV10. Its own record lists a doubt.", "r²SCAN+rVV10": -0.61, "HSE06-D3(BJ)": -0.61, "rev-vdW-DF2": -0.6, "RPBE": -0.47, "ωB97M-V": -0.64}], "agreement": {"margin": 0.03, "all methods but RPBE": {"on_each_member's_sign": {"agree": 1, "disagree": 0, "too_close_to_tell": 1}, "on_each_pair's_order": {"agree": 1, "disagree": 0}}, "all methods": {"on_each_member's_sign": {"agree": 1, "disagree": 1}, "on_each_pair's_order": {"agree": 1, "disagree": 0}}, "HSE06-D3(BJ) against r²SCAN+rVV10": {"on_each_member's_sign": {"agree": 2, "disagree": 0}, "on_each_pair's_order": {"agree": 1, "disagree": 0}, "mean_difference": 0.0, "mean_absolute_difference_as_percent_of_the_mean_size": 0.0, "mean_absolute_difference_in_changes_between_members_as_percent_of_their_mean_size": 0.0}, "rev-vdW-DF2 against r²SCAN+rVV10": {"on_each_member's_sign": {"agree": 1, "disagree": 0, "too_close_to_tell": 1}, "on_each_pair's_order": {"agree": 1, "disagree": 0}, "mean_difference": 0.025, "mean_absolute_difference_as_percent_of_the_mean_size": 7.6, "mean_absolute_difference_in_changes_between_members_as_percent_of_their_mean_size": 5.4}, "ωB97M-V against r²SCAN+rVV10": {"on_each_member's_sign": {"agree": 2, "disagree": 0}, "on_each_pair's_order": {"agree": 1, "disagree": 0}, "mean_difference": -0.025, "mean_absolute_difference_as_percent_of_the_mean_size": 7.6, "mean_absolute_difference_in_changes_between_members_as_percent_of_their_mean_size": 1.8}, "RPBE against r²SCAN+rVV10": {"on_each_member's_sign": {"agree": 1, "disagree": 1}, "on_each_pair's_order": {"agree": 1, "disagree": 0}, "mean_difference": 0.13, "mean_absolute_difference_as_percent_of_the_mean_size": 39.4, "mean_absolute_difference_in_changes_between_members_as_percent_of_their_mean_size": 3.6}}}]}